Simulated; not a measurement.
{"title": "Dissociative adsorption, on bare W(110): H₂ dissociates at a bond to H", "sort": "dissociative adsorption", "process": "Steps of this sort occur in chemical vapour and atomic layer deposition. These molecules and this surface are one of many combinations that were calculated for comparison, and need not be a working process.", "equation": "H₂ → H* + H*", "notation": "A star marks what is bound to the surface.", "surface": "bare W(110)", "molecules": ["H₂, hydrogen"], "series": [{"series": "on several surfaces: H₂ dissociates at a bond to H", "what_changes": "the surface", "here": "bare W(110)"}, {"series": "on bare W(110): HY dissociates at a bond to H", "what_changes": "the molecule HY", "here": "H₂"}], "method": {"slab": "The slab was cut from the bulk crystal, with 4 atomic layers. The lowest 2 are held at the bulk's places. The cell has r²SCAN+rVV10's own lattice constants. For this record DFT relaxed all but the 32 held atoms of the slab's 64 (W₆₄), in a periodic cell of 10.95 by 10.95 Å at 109° (1.13 nm²) that is 25 Å high.", "dft": "Plane-wave PAW DFT in our DFT code, with a cutoff of 510 eV (around which the plane waves fade out), a 3×3 mesh of k-points centred on Γ, Gaussian smearing of 0.2 eV and a dipole correction. Each gas is one molecule in a box, at the same cutoff. Structures were converged on r²SCAN+rVV10's own forces, to 0.03 eV/Å unless a doubt says otherwise, by our optimiser, in which a learned potential only chooses the next point. Each energy is then a single point with a search for lower electronic states, magnetic ones included. The values in rev-vdW-DF2 and RPBE are such single points on r²SCAN+rVV10's structures, and not those methods' own minima or saddles. RPBE has no dispersion term, so can put a state that dispersion binds, as it does a large adsorbed molecule, far too high.", "search": "Paths were searched with the potential PET-MAD (PET-MAD-S 1.6, learned from r²SCAN without spin), with D3(BJ) added. From 3 choices of reacting atoms it relaxed 208 poses with the bonds half made, tried to climb from 21 of them to saddles, and drove the bonds from 20 other starts, and found 34 paths, repeats included. The choices were of these sorts: over one W atom; with the molecule's H brought to a W atom bonded to ten W, and its H to a W atom bonded to ten W. A second learned potential made 147 further searches for saddles and relaxed 200 poses of the adsorbed gas. 9 of the lowest paths were then tried in DFT. The record gives one that runs downhill from the gas if there is one, and otherwise the lowest, preferring those without side reactions. Each saddle has a negative curvature in DFT, and was followed down on both sides. A lower path, or another reaction altogether, may exist. Any barrier between the gas and the path's start wasn't searched for in DFT.", "zero_point_terms": "They are harmonic, from the vibrations of 3 atoms at and around the reacting bonds, with all the others held. Each is for r²SCAN+rVV10's own states, and needn't suit a method whose value is between others.", "warnings": "The optimiser's points go through the program's interface for dynamics, which can warn of a trajectory's energy whenever the search jumps to an unrelated structure. A real change of electronic state at a given structure shows against its single point, and is then listed as a doubt."}, "known_errors": ["This sort of step missed our check against measurements. Against 10 barriers from the gas to the dissociation of H₂, CH₄ and NH₃ on elemental metals, derived from experiments, r²SCAN+rVV10 was off by 0.34 eV on average (55% of their mean size), and too low in 9. Of 24 differences over 0.3 eV between those cases, r²SCAN+rVV10 had the right sign in 24, and was off by 0.26 eV (35%) on average. Most of the references are for a rigid face, where ours relaxes. That of H₂ on Ru is on the way in from the gas, where ours is a later saddle. No precursor was checked.", "In 97 random steps of this kind, searched with one potential, a second search with twice the tries found a path more than 0.1 eV lower, or one with no barrier, in 16, where barriers averaged 0.9 eV. Three slower ones hadn't ended, and neither search can find a mechanism that wasn't among its routes.", "On our structures, mostly of non-metals, VASP's single points repeated 133 of r²SCAN+rVV10's barriers to 0.008 eV on average (1% of their mean size), and 159 reaction energies to 0.012 eV (1%). A finer k-mesh moved such values by under 0.01 eV on average (under 1%), and by 0.17 eV at most.", "Energies are electronic ones, extrapolated to no smearing, with no zero-point, thermal or entropy terms and no spin–orbit coupling. They hold for this slab and coverage, and the slab's size wasn't varied for this case."], "reacting_bonds": {"site_and_mechanism": "over one W atom", "bonds_to_break": ["H66–H65"], "pairs_that_the_search_drew_together": ["H66–W52", "H65–W52"]}, "outcome": "One saddle was found on the path.", "values": [{"quantity": "barrier", "definition": "The energy of the saddle less that of the path's start.", "eV": {"r²SCAN+rVV10": 0.04, "rev-vdW-DF2": 0.06, "RPBE": 0.05}, "agreement": "The slab's 2 methods with dispersion span 0.02 eV.", "zero_point_term_to_add_eV": {"r²SCAN+rVV10": -0.11}}, {"quantity": "saddle's energy from the gas", "definition": "The energy of the saddle less that of the reactants apart. It's negative where the saddle lies below the gas's level.", "eV": {"r²SCAN+rVV10": -0.53, "rev-vdW-DF2": -0.36, "RPBE": -0.17}, "agreement": "The slab's 2 methods with dispersion agree on the sign, and span 0.17 eV, or 32% of r²SCAN+rVV10's value. RPBE, without dispersion, has the same sign as r²SCAN+rVV10.", "zero_point_term_to_add_eV": {"r²SCAN+rVV10": -0.03}}, {"quantity": "reverse barrier", "definition": "The energy of the saddle less that of the path's end.", "eV": {"r²SCAN+rVV10": 1.22, "rev-vdW-DF2": 1.08, "RPBE": 1.05}, "agreement": "The slab's 2 methods with dispersion span 0.14 eV, or 11% of r²SCAN+rVV10's value.", "zero_point_term_to_add_eV": {"r²SCAN+rVV10": -0.11}}, {"quantity": "adsorption energy", "definition": "The energy of the path's start less that of the reactants apart. It's negative where the gas binds, before it reacts. Only places near the reacting sites were searched.", "eV": {"r²SCAN+rVV10": -0.57, "rev-vdW-DF2": -0.42, "RPBE": -0.23}, "agreement": "The slab's 2 methods with dispersion agree on the sign, and span 0.15 eV, or 26% of r²SCAN+rVV10's value. RPBE, without dispersion, has the same sign as r²SCAN+rVV10.", "zero_point_term_to_add_eV": {"r²SCAN+rVV10": 0.08}}, {"quantity": "reaction energy", "definition": "The energy of the path's end less that of the reactants apart. It's negative where the step releases energy. The product is the minimum in which this path ends, and may not be the lowest.", "eV": {"r²SCAN+rVV10": -1.75, "rev-vdW-DF2": -1.44, "RPBE": -1.22}, "agreement": "The slab's 2 methods with dispersion agree on the sign, and span 0.31 eV, or 18% of r²SCAN+rVV10's value. RPBE, without dispersion, has the same sign as r²SCAN+rVV10.", "zero_point_term_to_add_eV": {"r²SCAN+rVV10": 0.08}}], "rate_constants": {"about": "log₁₀ of rates in s⁻¹ over one saddle at one site, by harmonic transition-state theory. Each takes its method's energies, and r²SCAN+rVV10's quantum vibrations of the atoms that the zero-point terms cover, with those under 50 cm⁻¹ raised to that. The spread is that of the methods with dispersion. It isn't the whole error, since tunnelling, other paths, anharmonic motion and the other atoms' entropy are left out. None is given where a barrier is too low for the theory, or from a molecule that the method binds by under 3kT. They haven't been checked against measurements, and aren't rates of growth or etching.", "tables": [{"of": "Backwards from the path's end over the saddle.", "rates": [{"celsius": 100, "log10_per_second": {"r²SCAN+rVV10": -0.7, "rev-vdW-DF2": 1.3, "RPBE": 1.6}, "spread_in_decades": 2.0}, {"celsius": 200, "log10_per_second": {"r²SCAN+rVV10": 2.8, "rev-vdW-DF2": 4.3, "RPBE": 4.6}, "spread_in_decades": 1.5}, {"celsius": 300, "log10_per_second": {"r²SCAN+rVV10": 5.0, "rev-vdW-DF2": 6.3, "RPBE": 6.5}, "spread_in_decades": 1.3}, {"celsius": 400, "log10_per_second": {"r²SCAN+rVV10": 6.6, "rev-vdW-DF2": 7.7, "RPBE": 7.9}, "spread_in_decades": 1.1}]}]}, "notes": ["A separate search over sites and conformers found no product of this equation alone that lies more than 0.05 eV below this path's.", "In the potential, 1 of the 34 paths that were found reached the product with no saddle."], "states": {"about": "All of these are r²SCAN+rVV10's, unless a key names another method. An atom's number is its place in the cell, and a bonded neighbour is any atom within about 1.3 times the sum of the covalent radii, which at a saddle can be a mere contact. Energies count from the surface before the step, with any arriving gas far away. An imaginary wavenumber is from DFT's curvature along a direction that the optimiser's model gave, so its size is a lower limit. Stiff vibrations are the harmonic ones above 1300 cm⁻¹, of the atoms around the reacting bonds alone. Where a molecule has no bound empty level, its LUMO is a state of its box. A d band's centre is taken from 10 eV below the Fermi level to 5 eV above. The dipole is the whole cell's, and is positive where its positive end is on top.", "in_order": [{"state": "the surface before the step", "is": "a minimum", "bonded_neighbours_Å": {"W52": "10 W at 2.68 to 3.16"}, "bader_charges_e": {"W52": -0.06}, "work_function_eV": 4.99, "d_band_centres_from_the_fermi_level_eV": {"W52": -0.2}, "dipole_e_Å": 0.06}, {"state": "the arriving gas", "is": "a molecule of H₂", "lengths_Å": {"H66–H65": 0.74}, "stiff_vibrations_per_cm": [4432], "bonded_neighbours_Å": {"H65": "H66 0.74", "H66": "H65 0.74"}, "bader_charges_e": {"H65": 0.0, "H66": 0.0}, "homo_lumo_gap_eV": {"r²SCAN+rVV10": 10.91}}, {"state": "the path's start", "is": "a minimum", "energy_eV": -0.57, "lengths_Å": {"H66–H65": 0.89, "H66–W52": 1.87, "H65–W52": 1.87}, "stiff_vibrations_per_cm": [1697, 2349], "bonded_neighbours_Å": {"W52": "H66 1.87, H65 1.87, 10 W at 2.74 to 3.17", "H65": "H66 0.89, W52 1.87", "H66": "H65 0.89, W52 1.87"}, "bader_charges_e": {"W52": 0.12, "H65": -0.09, "H66": -0.09, "sum over the atoms from the gas": -0.18}, "work_function_eV": 4.82, "dipole_e_Å": 0.16}, {"state": "the saddle", "is": "a saddle", "energy_eV": -0.53, "lengths_Å": {"H66–H65": 1.15, "H66–W52": 1.79, "H65–W52": 1.79}, "imaginary_wavenumber_per_cm": 955, "stiff_vibrations_per_cm": [1730, 1871], "bonded_neighbours_Å": {"W52": "H65 1.79, H66 1.79, 10 W at 2.74 to 3.17", "H65": "W52 1.79", "H66": "W52 1.79"}, "bader_charges_e": {"W52": 0.2, "H65": -0.18, "H66": -0.18, "sum over the atoms from the gas": -0.37}, "work_function_eV": 4.89, "dipole_e_Å": 0.12}, {"state": "the path's end", "is": "a minimum", "energy_eV": -1.75, "lengths_Å": {"H66–H65": 3.13, "H66–W52": 1.91, "H65–W52": 1.91}, "bonded_neighbours_Å": {"W52": "H65 1.91, H66 1.91, 10 W at 2.69 to 3.16", "H65": "W52 1.91, W51 2.04, W56 2.04", "H66": "W52 1.91, W49 2.04, W64 2.04"}, "bader_charges_e": {"W52": 0.32, "H65": -0.49, "H66": -0.49, "sum over the atoms from the gas": -0.98}, "work_function_eV": 4.94, "dipole_e_Å": 0.09, "other_bonds_since_the_reactants": "W49–H66, W51–H65, W56–H65 and W64–H66 formed"}]}, "structures": {"about": "Positions in Å of the reacting groups and the atoms that hold them, with the vacuum along +z. The slab is periodic in its plane, so two bonded atoms may be printed a cell apart. The minima and saddles are r²SCAN+rVV10's.", "the path's start": "W49 3.64 5.17 12.64; W51 5.48 -0.01 12.65; W52 4.56 2.58 12.70; W56 7.32 2.58 12.64; W64 1.81 2.58 12.64; H65 4.89 2.29 14.52; H66 4.22 2.88 14.51", "the saddle": "W49 3.64 5.17 12.65; W51 5.48 -0.01 12.65; W52 4.57 2.58 12.70; W56 7.31 2.58 12.65; W64 1.82 2.59 12.65; H65 5.01 2.29 14.40; H66 4.07 2.96 14.37", "the path's end": "W49 3.64 5.17 12.66; W51 5.48 -0.01 12.66; W52 4.56 2.58 12.66; W56 7.31 2.58 12.66; W64 1.81 2.58 12.66; H65 5.84 1.68 13.75; H66 3.29 3.49 13.76"}, "run_times": ["search for the step's paths with the learned potential PET-MAD and D3(BJ) (66 atoms): 1,039 s on 16 vCPUs (Intel Xeon).", "first guesses at the step's saddles with the learned potential PET-MAD and D3(BJ) (66 atoms): 133 s on 16 vCPUs (AMD EPYC).", "searches for saddles and their ends with a learned potential, and not DFT, 3 runs (66 atoms): 8 to 76 s each on one shared H100.", "turning groups about their bonds, with no energies: 1 s on 4 vCPUs (AMD EPYC).", "relaxations with a learned potential, and not DFT, 2 runs (66 atoms): 11 to 14 s each on one shared H100.", "checks of the proposed structures with the learned potential PET-MAD and D3(BJ), 2 runs (66 atoms): 21 to 33 s each on 8 vCPUs (Intel Xeon).", "r²SCAN+rVV10 relaxation in our DFT code, with the learned potential PET-MAD choosing the steps, 8 runs (64 to 66 atoms): 88 to 346 s each on 16 vCPUs (AMD EPYC, Intel Xeon).", "r²SCAN+rVV10 single point in our DFT code, with a search for lower electronic states, 11 runs (64 to 66 atoms): 454 to 777 s each on 16 vCPUs (AMD EPYC, Intel Xeon).", "r²SCAN+rVV10 relaxation of a molecule in our DFT code, with the learned potential PET-MAD choosing the steps (2 atoms): 11 s on 8 vCPUs (AMD EPYC).", "r²SCAN+rVV10 single point of a molecule in our DFT code, with a search for lower electronic states (2 atoms): 13 s on 8 vCPUs (AMD EPYC).", "r²SCAN+rVV10 search for saddles and their ends in our DFT code, with the learned potential PET-MAD choosing the steps (66 atoms): 6,302 s on 16 vCPUs (Intel Xeon).", "search for the lowest product with the learned potential PET-MAD and D3(BJ) (66 atoms): 137 s on 16 vCPUs (AMD EPYC).", "rev-vdW-DF2 single point of a molecule in our DFT code, with a search for lower electronic states (2 atoms): 9 s on 8 vCPUs (AMD EPYC).", "RPBE single point of a molecule in our DFT code, with a search for lower electronic states (2 atoms): 5 s on 8 vCPUs (AMD EPYC).", "rev-vdW-DF2 single point in our DFT code, with a search for lower electronic states (64 atoms): 357 s on 16 vCPUs (AMD EPYC).", "RPBE single point in our DFT code, with a search for lower electronic states (64 atoms): 319 s on 16 vCPUs (AMD EPYC).", "rev-vdW-DF2 single points on 3 structures in our DFT code, with a search for lower electronic states (66 atoms): 1,161 s on 16 vCPUs (AMD EPYC).", "RPBE single points on 3 structures in our DFT code, with a search for lower electronic states (66 atoms): 927 s on 16 vCPUs (AMD EPYC).", "r²SCAN+rVV10 force constants by finite differences in our DFT code, 4 runs (64 to 66 atoms): 196 to 602 s each on 16 vCPUs (AMD EPYC).", "r²SCAN+rVV10 force constants by finite differences in our DFT code (2 atoms): 19 s on 8 vCPUs (AMD EPYC)."]}